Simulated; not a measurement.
{"material": "amorphous SiO₂/largely crystalline HfO₂ with an oxide layer of 75% Y and 25% La", "family": "dipole layers between amorphous silica and largely crystalline hafnia", "design": {"dopant": "Y", "codopant": "La", "share": 25}, "added_cations_1e14_per_cm2": {"La": 1.81, "Y": 5.44}, "method": "Learned potentials made this structure. NEP89 quenched the two films, and PET-MAD relaxed them, and then, with every mass set to 25 u, melted the middle of the stack at 5000 K, held it at 3200 K for 4.5 ps, cooled it to 1400 K in 9 ps and then to 100 K, and relaxed it. r²SCAN at 500 eV (PAW, Γ point, dipole correction) then relaxed it for up to 12 steps, towards 0.12 eV/Å. Atoms tagged 0 stayed where the potentials put them, and those tagged 2 moved as one body. The undoped stacks' and crystalline oxides' values were calculated beforehand in the DFT code, with the same PAW files. A threshold shift is the vacuum step of a blank, which is the same stack with a layer of HfO₂, less this stack's.", "check_against_measurements": "This method missed its check: for six elements, differences between mean shifts were 0.32 V off, where 0.25 was allowed and predicting no change gives 0.44. That supports a large change's direction, and not its size. The other quantities are unchecked. Measured with Y alone, in other stacks: −0.14 V for 0.1 nm of its oxide, and −0.22 V for 0.7 nm (Zheng et al., IEEE Transactions on Electron Devices, 2022).", "limits": "There is no silicon channel, gate metal or fixed charge, and the layer was put at the interface by hand. The potentials have no explicit long-range electrostatics. PET-MAD's energies favour large dipoles more than r²SCAN's do, so it probably exaggerates differences between layers. The slab's free faces can set its gap. The melt's height is fixed by an assumed volume for each oxide, which the added thickness mostly repeats.", "note": "This is one small glass. Its step scatters from glass to glass by 0.6 to 1.2 V, depending on the layer, so only the mean of many is a prediction. A state's shares are as the DFT code divides it among the atoms, and another division would give other shares.", "zero_of_the_shifts": "The blank only adds HfO₂ to HfO₂, which should shift nothing, yet its vacuum step lies 0.26 ± 0.05 V from that of the stack with no layer, for an unknown cause. So the zero of these shifts is unsure by about that much, and those from the blank were mostly more negative than the measured ones.", "threshold_shift_of_all_cells_V": {"mean": -0.357, "standard_error": 0.072, "cells": 128, "mean_from_the_stack_with_no_layer": -0.092}, "r2SCAN": {"vacuum_step_hafnia_less_silica_eV": -1.233, "slab_gap_eV": 4.435, "highest_filled_state_shares": {"Si": 0.0, "O": 0.94, "Hf": 0.05, "Y": 0.0, "La": 0.0}, "lowest_empty_state_shares": {"Si": 0.0, "O": 0.4, "Hf": 0.59, "Y": 0.0, "La": 0.0}, "threshold_shift_V": -0.789, "largest_force_left_eV_per_angstrom": 0.107, "dopants": {"La": {"effective_coordination_number": 3.77, "oxygen_bond_angstrom": 2.299, "share_of_its_oxygens_on_Si": 0.56, "share_of_its_oxygens_on_Hf": 0.33}, "Y": {"effective_coordination_number": 5.29, "oxygen_bond_angstrom": 2.265, "share_of_its_oxygens_on_Si": 0.48, "share_of_its_oxygens_on_Hf": 0.52}}, "Si_O_Si_bridges": 41, "oxygens_on_one_Si": 14, "O_O_bonds": 0}, "structure_from_the_learned_potentials": {"cell_angstrom": [10.5, 10.5, 29.0], "elements": "Si O Si O Si O Si Si O O O Si O Si O O O Si O O O O Si O Si O O O O Si O O O O O O Si Si Si Si Si O O O O O Si O O O O O O O O O Si O O O Si Si O O O Si O Si O O Si Si O O Hf Hf O O Hf O Hf O O O O Hf Hf O Hf O Hf O O Hf O O O O O Hf O Hf O O O O Hf O O O O Hf O O Hf O O Hf Hf O O Hf O Hf Hf O Hf O O O Hf O O O Hf O O O O O O Hf Hf O Y O La Y O Y Y O O O O Y O Y O O O La O O", "tags": "01010000111111011111110110011001001011101000011110000010000101001101001012122112212112211222111221112121111122121111221112221212122122122212122211111111111111111111", "positions_angstrom": [[3.743, 9.258, 7.172], [5.108, 6.139, 11.302], [0.996, 9.025, 6.33], [3.426, 1.716, 10.599], [5.669, 6.847, 7.338], [3.729, 0.395, 7.385], [1.188, 6.043, 6.011], [9.689, 3.949, 5.779], [2.368, 9.436, 14.677], [0.545, 5.656, 14.173], [6.384, 4.698, 12.942], [8.721, 1.258, 9.255], [1.472, 7.668, 10.245], [10.29, 3.31, 10.869], [6.398, 7.084, 8.763], [2.123, 3.555, 14.954], [2.379, 0.219, 12.424], [9.666, 5.154, 13.438], [0.221, 4.502, 9.83], [8.72, 0.107, 10.404], [3.07, 4.283, 9.954], [9.975, 4.026, 12.303], [3.985, 4.706, 6.132], [9.441, 0.962, 12.978], [3.231, 9.517, 13.274], [5.349, 4.508, 5.206], [6.988, 3.467, 7.04], [5.296, 3.409, 10.939], [9.035, 2.586, 10.162], [10.188, 5.199, 8.445], [9.614, 4.097, 7.407], [6.694, 7.655, 13.471], [8.946, 6.193, 8.73], [3.477, 3.138, 6.371], [4.772, 6.361, 18.408], [4.702, 2.614, 8.452], [5.911, 0.79, 13.543], [7.973, 7.658, 12.456], [4.094, 3.074, 9.881], [4.295, 1.884, 7.068], [6.03, 4.812, 11.367], [2.595, 9.152, 6.022], [4.532, 5.652, 7.382], [8.241, 4.316, 5.074], [0.747, 9.041, 7.941], [1.003, 2.205, 11.19], [1.592, 5.008, 15.288], [7.756, 7.534, 10.856], [8.682, 9.118, 12.626], [8.18, 1.117, 6.036], [0.695, 7.567, 5.664], [9.844, 1.242, 8.045], [0.072, 10.287, 5.842], [0.232, 5.026, 5.193], [1.609, 10.338, 9.918], [2.716, 5.594, 5.607], [6.854, 4.629, 5.889], [5.634, 1.477, 6.255], [7.288, 1.22, 8.447], [3.454, 8.041, 12.703], [9.772, 1.103, 6.394], [8.454, 0.148, 12.033], [5.046, 8.304, 6.835], [3.22, 8.6, 8.565], [7.271, 5.025, 10.331], [7.617, 6.466, 9.65], [6.85, 6.189, 6.398], [1.715, 8.846, 9.227], [0.929, 5.877, 7.622], [10.278, 2.436, 5.595], [2.045, 0.936, 10.962], [7.044, 1.832, 6.95], [6.816, 0.612, 14.884], [3.052, 3.025, 21.913], [2.693, 7.997, 16.157], [1.803, 6.517, 23.5], [5.906, 4.771, 23.923], [9.956, 6.504, 18.445], [3.011, 9.9, 19.823], [0.657, 4.768, 23.926], [1.804, 3.019, 23.499], [1.414, 10.323, 18.731], [8.302, 3.018, 21.914], [6.962, 1.263, 19.578], [7.03, 4.628, 19.484], [9.715, 8.267, 22.395], [7.054, 3.019, 23.5], [3.877, 1.304, 20.203], [3.175, 3.211, 19.732], [0.659, 8.268, 23.92], [4.466, 8.271, 22.395], [5.581, 10.021, 22.11], [4.222, 4.818, 20.388], [5.893, 4.808, 17.614], [6.73, 3.016, 16.967], [0.659, 1.27, 23.922], [8.3, 6.522, 21.913], [9.464, 1.228, 20.215], [8.745, 8.412, 15.424], [5.347, 8.354, 18.277], [3.1, 4.773, 23.872], [8.187, 6.435, 19.601], [0.329, 6.516, 22.11], [10.487, 1.074, 16.31], [1.718, 8.184, 20.278], [0.667, 5.019, 16.652], [8.06, 9.896, 19.676], [9.433, 8.266, 20.237], [0.331, 3.02, 22.109], [3.05, 10.018, 21.912], [7.5, 6.287, 17.578], [9.716, 4.767, 22.396], [1.907, 5.064, 19.494], [6.962, 8.114, 19.641], [0.004, 1.219, 18.224], [2.754, 6.176, 15.424], [8.351, 1.273, 23.871], [1.802, 10.018, 23.497], [0.463, 8.41, 18.713], [6.859, 0.56, 12.239], [6.75, 9.738, 17.654], [9.716, 1.27, 22.396], [5.908, 1.269, 23.925], [7.052, 6.52, 23.498], [8.115, 2.945, 19.835], [3.101, 8.269, 23.87], [3.191, 6.58, 19.802], [3.1, 1.271, 23.865], [8.752, 4.715, 14.702], [8.348, 4.77, 23.868], [4.466, 4.771, 22.396], [9.507, 4.703, 20.243], [8.351, 8.27, 23.872], [8.3, 10.021, 21.914], [0.274, 4.469, 18.574], [5.58, 3.02, 22.111], [3.051, 6.52, 21.913], [5.909, 8.272, 23.922], [0.674, 8.144, 16.576], [0.327, 10.018, 22.11], [2.679, 7.828, 18.132], [4.468, 1.269, 22.394], [7.054, 10.02, 23.501], [5.58, 6.522, 22.108], [2.971, 6.253, 10.963], [5.649, 5.091, 15.61], [10.309, 10.071, 14.75], [4.878, 6.296, 13.755], [5.266, 2.257, 13.707], [9.349, 6.55, 16.233], [5.605, 1.327, 17.913], [9.065, 6.51, 12.81], [1.404, 2.682, 18.79], [4.233, 10.066, 18.22], [4.712, 10.172, 13.599], [6.74, 9.013, 15.407], [9.35, 3.007, 18.237], [6.896, 3.486, 14.8], [4.806, 8.156, 16.182], [3.193, 5.147, 12.85], [9.455, 9.869, 18.279], [3.147, 3.018, 13.057], [4.447, 3.28, 18.207], [4.366, 8.338, 20.225]]}, "structure_after_r2SCAN": {"cell_angstrom": [10.5, 10.5, 29.0], "elements": "Si O Si O Si O Si Si O O O Si O Si O O O Si O O O O Si O Si O O O O Si O O O O O O Si Si Si Si Si O O O O O Si O O O O O O O O O Si O O O Si Si O O O Si O Si O O Si Si O O Hf Hf O O Hf O Hf O O O O Hf Hf O Hf O Hf O O Hf O O O O O Hf O Hf O O O O Hf O O O O Hf O O Hf O O Hf Hf O O Hf O Hf Hf O Hf O O O Hf O O O Hf O O O O O O Hf Hf O Y O La Y O Y Y O O O O Y O Y O O O La O O", "tags": "01010000111111011111110110011001001011101000011110000010000101001101001012122112212112211222111221112121111122121111221112221212122122122212122211111111111111111111", "positions_angstrom": [[3.743, 9.258, 7.172], [5.173, 6.128, 11.258], [0.996, 9.025, 6.33], [3.463, 1.698, 10.559], [5.669, 6.847, 7.338], [3.729, 0.395, 7.385], [1.188, 6.043, 6.011], [9.689, 3.949, 5.779], [2.539, 9.527, 14.584], [0.686, 5.652, 13.946], [6.521, 4.708, 12.869], [8.72, 1.259, 9.234], [1.476, 7.678, 10.256], [10.307, 3.29, 10.815], [6.398, 7.084, 8.763], [2.22, 3.564, 14.876], [2.389, 0.195, 12.337], [9.75, 5.177, 13.325], [0.244, 4.488, 9.8], [8.761, 0.081, 10.345], [3.086, 4.273, 10.001], [9.975, 4.002, 12.235], [3.985, 4.706, 6.132], [9.577, 0.975, 12.857], [3.33, 9.554, 13.148], [5.349, 4.508, 5.206], [6.988, 3.467, 7.04], [5.347, 3.398, 10.901], [9.029, 2.578, 10.145], [10.188, 5.199, 8.445], [9.614, 4.097, 7.407], [6.773, 7.641, 13.386], [8.946, 6.193, 8.73], [3.477, 3.138, 6.371], [4.834, 6.36, 18.112], [4.702, 2.614, 8.452], [5.939, 0.895, 13.447], [8.044, 7.673, 12.382], [4.12, 3.075, 9.88], [4.295, 1.884, 7.068], [6.085, 4.799, 11.323], [2.595, 9.152, 6.022], [4.532, 5.652, 7.382], [8.241, 4.316, 5.074], [0.747, 9.041, 7.941], [1.032, 2.205, 11.108], [1.711, 5.046, 15.098], [7.794, 7.556, 10.798], [8.703, 9.156, 12.569], [8.18, 1.117, 6.036], [0.695, 7.567, 5.664], [9.844, 1.242, 8.045], [0.072, 10.287, 5.842], [0.232, 5.026, 5.193], [1.614, 10.352, 9.857], [2.716, 5.594, 5.607], [6.854, 4.629, 5.889], [5.634, 1.477, 6.255], [7.288, 1.22, 8.447], [3.52, 8.066, 12.615], [9.772, 1.103, 6.394], [8.53, 0.182, 11.969], [5.046, 8.304, 6.835], [3.22, 8.6, 8.565], [7.312, 5.009, 10.277], [7.623, 6.464, 9.628], [6.85, 6.189, 6.398], [1.714, 8.84, 9.223], [0.929, 5.877, 7.622], [10.278, 2.436, 5.595], [2.068, 0.94, 10.893], [7.044, 1.832, 6.95], [6.747, 0.742, 14.863], [3.2, 3.016, 21.592], [2.848, 8.015, 15.952], [1.951, 6.508, 23.178], [6.054, 4.762, 23.602], [10.058, 6.519, 18.192], [3.169, 9.874, 19.495], [0.805, 4.759, 23.605], [1.952, 3.01, 23.178], [1.571, 10.33, 18.434], [8.449, 3.01, 21.592], [7.091, 1.257, 19.285], [7.178, 4.662, 19.25], [9.863, 8.258, 22.074], [7.201, 3.01, 23.179], [4.028, 1.282, 19.86], [3.307, 3.191, 19.425], [0.807, 8.259, 23.599], [4.614, 8.262, 22.074], [5.728, 10.012, 21.789], [4.378, 4.797, 20.058], [5.985, 4.782, 17.465], [6.948, 3.04, 16.873], [0.807, 1.261, 23.601], [8.448, 6.513, 21.592], [9.598, 1.236, 19.895], [8.855, 8.47, 15.24], [5.562, 8.283, 18.038], [3.248, 4.764, 23.55], [8.325, 6.462, 19.356], [0.477, 6.507, 21.789], [10.66, 1.11, 16.018], [1.843, 8.191, 20.015], [0.757, 5.107, 16.425], [8.202, 9.917, 19.367], [9.578, 8.289, 19.937], [0.479, 3.011, 21.788], [3.198, 10.01, 21.591], [7.53, 6.421, 17.37], [9.864, 4.758, 22.075], [2.044, 5.04, 19.218], [7.101, 8.135, 19.45], [0.167, 1.228, 17.926], [2.891, 6.186, 15.254], [8.498, 1.264, 23.55], [1.95, 10.009, 23.176], [0.594, 8.428, 18.434], [6.973, 0.673, 12.214], [6.944, 9.718, 17.431], [9.864, 1.261, 22.074], [6.056, 1.26, 23.604], [7.2, 6.511, 23.177], [8.241, 2.936, 19.494], [3.249, 8.26, 23.549], [3.291, 6.568, 19.515], [3.248, 1.262, 23.544], [8.864, 4.768, 14.614], [8.495, 4.762, 23.547], [4.614, 4.762, 22.075], [9.65, 4.689, 19.944], [8.499, 8.261, 23.55], [8.448, 10.012, 21.593], [0.407, 4.467, 18.306], [5.728, 3.011, 21.79], [3.199, 6.511, 21.592], [6.057, 8.263, 23.601], [0.808, 8.133, 16.299], [0.475, 10.01, 21.788], [2.771, 7.856, 17.898], [4.616, 1.26, 22.073], [7.202, 10.011, 23.179], [5.728, 6.513, 21.787], [3.035, 6.293, 10.96], [5.765, 5.038, 15.475], [10.499, 10.026, 14.547], [4.986, 6.29, 13.735], [5.296, 2.352, 13.586], [9.424, 6.604, 16.03], [5.746, 1.286, 17.598], [9.166, 6.552, 12.72], [1.547, 2.688, 18.488], [4.414, 9.986, 17.896], [4.801, 10.234, 13.385], [6.865, 9.076, 15.204], [9.508, 3.005, 17.93], [7.041, 3.475, 14.685], [4.972, 8.09, 15.903], [3.275, 5.175, 12.81], [9.613, 9.885, 17.976], [3.162, 3.048, 12.95], [4.564, 3.24, 17.89], [4.512, 8.309, 19.92]]}, "run_times": ["melt and quench of 2 cells with the learned potential PET-MAD, 64 runs (164 atoms): 2,254 to 5,238 s each on 4 vCPUs (AMD EPYC, Intel Xeon).", "r²SCAN relaxation, 128 runs (164 atoms): 128 to 759 s each on 16 vCPUs (AMD EPYC, Intel Xeon).", "HSE06 single point, 4 runs (164 atoms): 476 to 512 s each on 16 vCPUs (AMD EPYC)."]}